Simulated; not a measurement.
{"formula": "Pt2Ge", "space_group": "P-62m", "property": "dilute substitutional solute", "of": {"solute": "Se"}, "method": {"name": "r²SCAN supercell, relaxed in a fixed cell and corrected for its strain", "program": "dft", "known_error": "In pure non-magnetic metals, plain r²SCAN missed 22 measured heats of solution by 0.13 eV on average and up to 0.5, 32 changes of volume by 0.6 Å³ and up to 3.8, with transition metals' the worst, and 18 bindings with a vacancy by 0.07 eV and up to 0.2, and all three heats at saturation were 0.3 to 0.7 eV too high; no compound was checked."}, "notes": ["One atom of Se took the place of one of Ge or Pt in a supercell of 54 atoms that repeats every 9.8 Å, and the atoms were relaxed in the fixed cell. Each of four unlike sites was calculated.", "An element's sites are numbered in the order in which the structure lists them.", "The values leave out spin–orbit coupling.", "The remaining notes are on the crystal's structure and ground state.", "A real form can lie above another if it is made at high pressure or temperature. DFT can also misrank two forms, as r²SCAN puts rutile above anatase, and hcp Co above bcc."], "structure": {"cell": {"a": 6.724, "c": 3.558}, "sites": [["Pt", "3f", 0.3782, 0, 0], ["Pt", "3g", 0.7171, 0, 0.5], ["Ge", "1a", 0, 0, 0], ["Ge", "2d", "1/3", "2/3", 0.5]], "relaxed_in": "r²SCAN", "starting_structure": "a calculated one from the Materials Project"}, "values": {"heat_of_solution_from_its_element_eV": null, "heat_of_solution_at_saturation_eV": null, "change_of_volume_Å3_per_solute_atom": null}, "ground_state": {"method": "r²SCAN", "program": "dft", "energy_above_hull_meV_per_atom": 69, "magnetic_order": "none"}, "notes_on_the_results": {"notes": ["With the Se on Ge2, a check fails. Of the 18 atoms over 5.3 Å away, it moves 3 by more than the 0.5 Å that is allowed. The largest such move is Ge's 0.89 Å, so the supercell may be too small for it, or the crystal unstable. The crystal itself has a lower form, into which the defect lets it relax. With the atom put back, the supercell of 54 atoms relaxes to 11 meV per atom under the crystal, or 0.60 eV in all. There Ge has moved furthest, by 0.87 Å, and to within 0.1 Å the space group is P-3. With the Se on Ge1, a check fails. The crystal itself has a lower form, into which the defect lets it relax. With the atom put back, the supercell of 54 atoms relaxes to 11 meV per atom under the crystal, or 0.61 eV in all. There Ge has moved furthest, by 0.87 Å, and to within 0.1 Å the space group is P-3. With the Se on Pt1, a check fails. Of the 21 atoms over 5.1 Å away, it moves 1 by more than the 0.5 Å that is allowed. The largest such move is Ge's 0.77 Å, so the supercell may be too small for it, or the crystal unstable. The crystal itself has a lower form, into which the defect lets it relax. With the atom put back, the supercell of 54 atoms relaxes to 11 meV per atom under the crystal, or 0.60 eV in all. There Ge has moved furthest, by 0.87 Å, and to within 0.1 Å the space group is P-3. With the Se on Pt2, a check fails. Of the 19 atoms over 5.1 Å away, it moves 2 by more than the 0.5 Å that is allowed. The largest such move is Ge's 2.24 Å, so the supercell may be too small for it, or the crystal unstable. The crystal itself has a lower form, into which the defect lets it relax. With the atom put back, the supercell of 54 atoms relaxes to 11 meV per atom under the crystal, or 0.61 eV in all. There Ge has moved furthest, by 0.87 Å, and to within 0.1 Å the space group is P-3. So the numbers below are only as calculated, and none counts as a value.", "Its heat of solution on Ge2 is 0.84 eV, counted from trigonal Se (space group P3_121). By these energies the host lies above a mixture of other phases, and so can't grow in equilibrium. The conditions that those would set stand in for its growth, with a chemical potential, counted from the element at 0 K, of −0.84 eV for Ge. The heat would be 1.17 eV on Ge1, 1.46 eV on Pt1 and 1.47 eV on Pt2. At saturation the heat on Ge2 is 1.67 eV, with chemical potentials, counted from the elements at 0 K, of −0.84 eV for Se and −0.84 eV for Ge, in equilibrium with solid Pt₃Ge₂ from the Materials Project, solid Pt₅Ge₂ from OQMD and solid PtGeSe from the Materials Project. That heat depends on how stable solid Pt₅Ge₂ really is, for which only a predicted structure was used. The higher the heat at saturation, the less dissolves. The host lies 36 meV per atom above its competing phases of other formulas, and is taken as level with them for the chemical potentials, which is a convention: setting them by the host and some of those phases could move a heat by many times that much.", "With the Se on Ge2, relaxing moves the nearest atoms: 9 Pt by between 0.15 Å inwards and 0.18 Å outwards. The Se ends 0.88 Å off the site, and as nearest neighbours has 6 Pt at 2.48 Å. By the cell's stress and the host's bulk modulus, each atom of Se would swell the crystal by 2.5 Å³, or 16% of a mean atom's volume. The solute is set against the supercell relaxed without it, which lies 0.60 eV under the undistorted crystal. This state has no moments, and no run started with one on the solute.", "No site between the atoms was calculated. Each cell was relaxed again after the Se had been pushed 0.3 Å off its place, so that no symmetry could hold it. That lowered the cell's energy by 0.57 eV for the lone Se on Ge1, 0.87 eV for the lone Se on Pt1 and 1.35 eV for the lone Se on Pt2, and the results above are for those forms. A lower form may still have been missed. Zero-point motion and the entropy of vibrations are left out.", "The remaining notes are on the crystal's structure and ground state.", "The crystal lies 69 meV per atom above another structure of this formula, one built by analogy with a form of Pt₂Si, in space group I4/mmm."]}, "run_times": {"this_property": ["Choice of a supercell: 4 s on 16 vCPUs (AMD EPYC).", "r²SCAN single point (9 atoms, 1,050 k-points): 51 s on 16 vCPUs (AMD EPYC).", "r²SCAN single point, 22 runs: from 39 s (9 atoms, 1,050 k-points) to 5.8 min (54 atoms, 175 k-points) on 16 vCPUs (AMD EPYC), summing to 64 min.", "r²SCAN relaxation in a fixed cell, 15 runs (54 atoms, 3×3×3 k-mesh): from 39 s (5 steps) to 4.7 min (17 steps) on 16 vCPUs (AMD EPYC), summing to 31 min.", "Together these used 25 vCPU-hours.", "Its runs, timed or not, include those on the perfect crystal, but not any shared ones behind its elements' energies and its competing phases."]}}